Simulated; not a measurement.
{"property": "binding of a point defect to a dislocation", "host": "Si", "host_structure": "diamond-cubic", "dislocation": "Frank partial of vacancy type", "burgers_vector": "1/3⟨111⟩, 3.14 Å long", "line": "⟨110⟩", "fault_plane": "{111}", "form": "5/7 ring, with every atom fourfold (rings as seen along the line), which in r²SCAN lies 0.07 eV/Å above the lowest form found", "defect": "interstitial Co", "series": ["Interstitials at the Frank partial of vacancy type in Si, by defect", "Interstitial Co at the dislocations of Si, by dislocation", "Interstitial Co at the Frank partial of vacancy type in diamond-cubic elements, by host"], "definition": "The defect's energy in the perfect crystal less that at its best place found at the core, each over the same cell without it, so that a positive value means attraction. The defect is defined by the atoms added and removed, and may take any shape. The main value has the Fermi level at the middle of each method's own gap, and on each side the charge that HSE06 makes stable there, among those found. The cores' own bands keep their filling.", "cell": "A periodic cell of 616 atoms, 15.4 Å long along the line, has two straight dislocations of opposite sign, joined by a ribbon of intrinsic stacking fault. Each lies 16 Å from the nearest other, and the cell was strained to cancel its mean stress, except along the line. One dislocation takes the defect.", "method": "Plane-wave PAW DFT in our DFT code, at 0 K, with no vibrations or spin–orbit coupling. Every run has a cutoff of 330 eV (the middle of its fade, and below the program's default for many elements) and Gaussian smearing of 0.01 eV. r²SCAN relaxed the structures, at its own lattice. The values in HSE06 and a dielectric-dependent r²SCAN hybrid (8.5% exact exchange, which is 1/ε∞ in r²SCAN) are single points on those. Each supercell's energy follows our DFT code's search for lower electronic states, magnetic ones included. The reference is a perfect supercell of 576 atoms with the same length along the line. Forces are under 0.02 eV/Å, at the k-point (¼, ¼, ¼). Charged cells have Kumagai and Oba's correction, with r²SCAN's static permittivity (a mean of 11.7), and the two cells are aligned by the potential at the atoms farthest from the cores. A charge counts only where our own test finds its carriers bound to the defect, and not spread through the cell or along a core. A carrier that only a hybrid's own relaxation would trap is missed.", "search": "At the core the learned potential PET-OMat made 96 relaxations, from unlike hollows and other places and from random leaps. At each charge of the main search another learned potential relaxed 76 starts. In 152 more in all, the interstitial had changed places with a near atom. DFT relaxed 28 structures: the lowest of those, and at other charges its own lowest, and some for their likeness to the crystal's best. The perfect crystal was searched likewise, with 13 in DFT. At the charge +1 HSE06 prefers a state at the core whose place or spin is like the crystal's, and which lies 0.26 eV above r²SCAN's best in r²SCAN, so every method takes that one.", "known_errors": "This kind of calculation missed its small check against measurements. In Si, r²SCAN binds neutral O 44% and neutral B 90% more strongly than measured, and neutral Au 53% more weakly, though measurements average over sites. A weaker check of sites, mostly against images of nitride alloys, passed with 9 of 10: in eight cases in GaN, AlN and diamond (four from one experiment) r²SCAN puts the solute on the observed side of the core, as its size alone would, and in GaN it picks the dislocation that gathers more Al, but not the one that gathers more Mg. Binding energies in other hosts, and the charge levels, are unchecked. In 15 repeats, a cell with 1.8 times the atoms changed r²SCAN's binding by 0.025 eV (3%) on average, and by up to 0.08 eV (20%) for a charged dopant in GaAs. In 5, a longer line changed it by 0.016 eV (1%) on average. In 29 random cases, two searches from different seeds, one twice as wide and neither with exchanges of atoms, gave main values within 0.05 eV in 25. For a vacancy and an interstitial in SiC they differed by 0.6 and 0.7 eV (19 and 66%). In 6 cases the energy at some charge differed by over 0.1 eV, so the other charges and the levels are less sure. On 67 bindings in 14 semiconductors, r²SCAN in VASP differed by 0.024 eV (2%) on average, and at most by 0.18 eV (43%), for Cu in InP. That leaves out five in which VASP ended in another spin state, and those in which it gave no value. In 58 tests of r²SCAN, PBEsol and RPBE on small cells, these settings gave forces within 0.5% of those at 600 eV with the default cores.", "doubts": ["Some of these results are doubtful; see the notes after them."], "charge": {"at_the_core": 1, "in_the_perfect_crystal": 1}, "binding_energy_eV": {"r²SCAN": 0.43, "HSE06": 0.27, "dielectric-dependent r²SCAN hybrid": 0.34}, "agreement": "All find attraction. They span 0.16 eV, or 46% of their mean size.", "by_charge": {"+3": {"r²SCAN at the core": "leaves holes in a band", "r²SCAN in the perfect crystal": "leaves holes in a band"}, "+1": {"r²SCAN at the core": "6 Si at 2.24–2.80 Å, 2.0 μB", "r²SCAN in the perfect crystal": "10 Si at 2.41–2.73 Å, 2.0 μB", "binding_eV": {"r²SCAN": 0.43, "HSE06": 0.27}}, "0": {"r²SCAN at the core": "7 Si at 2.14–2.64 Å, 1.0 μB", "r²SCAN in the perfect crystal": "10 Si at 2.39–2.72 Å, 1.0 μB", "binding_eV": {"r²SCAN": 0.87, "HSE06": 0.52}}, "−1": {"r²SCAN at the core": "6 Si at 2.12–2.40 Å, 0.0 μB", "r²SCAN in the perfect crystal": "6 Si at 2.27–2.37 Å, 0.0 μB", "binding_eV": {"r²SCAN": 1.1, "HSE06": 1.18}}, "−3": {"r²SCAN at the core": "not calculated", "r²SCAN in the perfect crystal": "leaves electrons in a band"}}, "charge_levels": {"about": "Transitions between the charges that count, in eV above the perfect crystal's valence edge, so with no shallow, hydrogen-like ones. HSE06 has only the charges that r²SCAN makes stable, or nearly so, in or near its gap, at the core or in the crystal. The core's are given only within the window in which the clean core stays neutral, as judged by the clean array's bands and by opening a bond to trap two carriers.", "r²SCAN": {"crystal's_gap": 0.77, "in_the_perfect_crystal": {"+1/0": 0.55}, "window": [0.15, 0.54], "at_the_core": "none found", "binding_eV_with_the_Fermi_level_at_the_window's_ends": [0.47, 0.86]}, "HSE06": {"crystal's_gap": 1.15, "in_the_perfect_crystal": {"+1/0": 1.13}, "window": [0.17, 0.92], "at_the_core": {"+1/−1": 0.87}, "binding_eV_with_the_Fermi_level_at_the_window's_ends": [0.27, 0.36]}}, "by_place": {"about": "r²SCAN's binding at each unlike place that it relaxed, with the charge +1 there and in the perfect crystal. It leaves out 3 where the defect didn't hold that charge or the other dislocation changed, which may be lower.", "columns": ["x from the core's middle (Å)", "y", "the clean site's volume (% over the crystal's)", "nearest atoms", "binding (eV)"], "rows": [[1.2, 1.0, 2.8, "6 Si at 2.24–2.80 Å", 0.43], [0.4, -0.2, 1.0, "6 Si at 2.15–2.40 Å, with 0 μB, for 2 in the crystal", 0.69], [1.2, -1.6, 4.8, "6 Si at 2.15–2.67 Å, with 0 μB, for 2 in the crystal", 0.4], [1.4, 1.1, 2.8, "7 Si at 2.21–2.74 Å, with 0 μB, for 2 in the crystal", 0.4], [-4.0, -2.9, -6.1, "10 Si at 2.31–2.76 Å", 0.3], [-0.6, 5.7, -0.3, "9 Si at 2.38–2.78 Å", 0.11], [2.7, 5.2, 4.6, "10 Si at 2.36–2.88 Å", 0.08], [3.9, 4.3, 3.6, "10 Si at 2.36–2.87 Å", 0.0]]}, "structures_in_r²SCAN": {"about": "Of the main states. Atoms are given in Å from the guest, with z along the line, and at the core y normal to {111}. The crystal's nearest neighbours are 2.36 Å apart. An interstitial's clean site is the six nearest atoms of the clean cell. A Löwdin charge depends on its basis, and suits only a comparison of the two places.", "clean_core": {"period_ang": 3.85, "in_7.70_ang_of_line": {"rings_of_3_4_5_or_7_atoms": {"5": 4, "7": 6}, "atoms_without_their_four_usual_neighbours": {}}, "shortest_and_longest_bonds_ang": {"Si–Si": [2.26, 2.56]}, "least_and_greatest_bond_angle_deg": [85, 134]}, "at_the_core": {"ang_from_the_core's_middle": 1.6, "side": "away from the extra half-plane (stretched)", "clean_site's_Voronoi_volume_percent_over_the_crystal's": 2.8, "electron's_potential_energy_at_the_clean_site_over_the_far_atoms'_eV": -0.16, "nearest_atoms": "6 Si at 2.24–2.80 Å", "host_atoms_that_moved_over_0.3_bonds": 0, "Lowdin_charge_e": 0.68, "moment_added_to_the_cell_muB": 2.0, "guest's_Hirshfeld_moment_muB": 1.45, "charge_correction_eV": 0.06, "atoms": ["Co 0.00 0.00 0.00", "Si 1.62 -1.17 1.01", "Si -2.24 0.16 -0.28", "Si 0.50 -2.05 -1.16", "Si 1.38 1.65 1.21", "Si -1.34 -1.13 1.76", "Si 0.43 2.67 -0.73", "Si -1.50 -1.16 -2.09", "Si -1.90 2.43 -0.51", "Si 1.44 1.58 -2.68", "Si 1.56 -0.98 -2.98", "Si 0.55 -2.12 2.86", "Si -2.01 0.07 3.64", "Si 0.43 2.70 3.17"]}, "in_the_perfect_crystal": {"nearest_atoms": "10 Si at 2.41–2.73 Å", "host_atoms_that_moved_over_0.3_bonds": 0, "Lowdin_charge_e": 0.77, "moment_added_to_the_cell_muB": 2.0, "guest's_Hirshfeld_moment_muB": 1.61, "charge_correction_eV": 0.06, "atoms": ["Co 0.00 0.00 0.00", "Si 1.14 -0.80 1.97", "Si 1.14 -0.80 -1.97", "Si -2.28 -0.80 0.00", "Si 0.00 2.41 0.00", "Si 2.23 -1.58 0.00", "Si 1.12 1.58 1.93", "Si -2.23 1.58 0.00", "Si -1.12 -1.58 1.93", "Si 1.12 1.58 -1.93", "Si -1.12 -1.58 -1.93"]}}, "notes_on_the_results": {"doubts": ["The main values are for the charge and the state that HSE06 prefers at the core. At that charge r²SCAN's own best binds by 0.26 eV more, and it may prefer another charge, so the methods agree more than they otherwise would."]}, "run_times": ["r²SCAN relaxation of the host alone in the dipole's cell, with a search for lower electronic states, in our DFT code (616 atoms): 462 s on 32 vCPUs (AMD EPYC).", "a search of a defect's sites and shapes, with the learned potential PET-OMat, 2 runs (576 to 616 atoms): 226 to 418 s each on 16 vCPUs (AMD EPYC, Intel Xeon).", "r²SCAN relaxation of the defect in the dipole's cell, with a search for lower electronic states, in our DFT code, 28 runs (617 atoms): 53 to 93 s each on one H100.", "relaxations with a learned potential, and not DFT, 16 runs (577 to 617 atoms): 4 to 27 s each on one shared H100.", "r²SCAN relaxation of the host after the guest has left, in the dipole's cell, with a search for lower electronic states, in our DFT code, 6 runs (616 atoms): 30 to 53 s each on one H100.", "HSE06 single point of the defect in the dipole's cell, with a search for lower electronic states, in our DFT code, 5 runs (617 atoms): 84 to 122 s each on one H100.", "HSE06 single point of the host alone in the dipole's cell, with a search for lower electronic states, in our DFT code (616 atoms): 51 s on one H200.", "r²SCAN relaxation of carriers that the clean core traps, in the dipole's cell, with a search for lower electronic states, in our DFT code, 2 runs (616 atoms): 401 to 707 s each on 32 vCPUs (AMD EPYC).", "dielectric-dependent r²SCAN hybrid single point of the defect in the dipole's cell, with a search for lower electronic states, in our DFT code, 2 runs (617 atoms): 101 to 108 s each on one H100.", "dielectric-dependent r²SCAN hybrid single point of the host alone in the dipole's cell, with a search for lower electronic states, in our DFT code (616 atoms): 67 s on one H200.", "r²SCAN relaxation of the host alone in the perfect supercell, with a search for lower electronic states, in our DFT code (576 atoms): 321 s on 32 vCPUs (AMD EPYC).", "r²SCAN relaxation of the defect in the perfect supercell, with a search for lower electronic states, in our DFT code, 12 runs (577 atoms): 973 to 2,432 s each on 32 vCPUs (AMD EPYC, Intel Xeon).", "r²SCAN relaxation of the defect in the perfect supercell, with a search for lower electronic states, in our DFT code (577 atoms): 53 s on one H100.", "HSE06 single point of the defect in the perfect supercell, with a search for lower electronic states, in our DFT code, 3 runs (577 atoms): 64 to 257 s each on one H200.", "HSE06 single point of the host alone in the perfect supercell, with a search for lower electronic states, in our DFT code (576 atoms): 47 s on one H100.", "dielectric-dependent r²SCAN hybrid single point of the defect in the perfect supercell, with a search for lower electronic states, in our DFT code (577 atoms): 80 s on one H200.", "dielectric-dependent r²SCAN hybrid single point of the host alone in the perfect supercell, with a search for lower electronic states, in our DFT code (576 atoms): 56 s on one H200."]}